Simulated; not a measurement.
{"material": "A free film of polar orthorhombic (Pca2₁) ZrO2 with (111) faces, 6 layers of cations thick, at its crystal's own lattice, with 1 × (OH⁻ added on the polarisation's positive face and H⁺ added on its negative one) in the cell, doped with 1 × (2 Y for Zr and 1 O vacancy) in the cell", "series": ["A free film of ZrO2, 6 layers of cations thick, with 4 in each, at its crystal's own lattice, doped with 1 × (2 Y for Zr and 1 O vacancy) in the cell. What changes is the phase and its face.", "A free film of a compound in the phase polar orthorhombic (Pca2₁) with (111) faces, 6 layers of cations thick, at its crystal's own lattice, with 1 × (OH⁻ added on the polarisation's positive face and H⁺ added on its negative one) in the cell, doped with 1 × (2 Y for the host's cation and 1 O vacancy) in the cell. What changes is the compound.", "A free film of polar orthorhombic (Pca2₁) ZrO2 with (111) faces, 6 layers of cations thick, at its crystal's own lattice, with 1 × (OH⁻ added on the polarisation's positive face and H⁺ added on its negative one) in the cell, doped with 1 × (a dopant's neutral group) in the cell. What changes is the dopant."], "method": "Plane-wave PAW DFT in VASP 6.6.1, with static nuclei and a 600 eV cutoff, on a neutral periodic film of Zr22Y2O48H2 with 14 Å of vacuum and a dipole correction. It was cut from the crystal's r²SCAN+rVV10 structure (indexed on a cell of 5.273, 5.062 and 5.085 Å at 90.0°, 90.0° and 90.0°), with a face of 7.175 × 7.310 Å at 60.8°. Energies are on a 1×2 k-mesh that is shifted off Γ. Levels are on a 2×2 one with Γ, which can miss a band's edge, and so are HSE06's energies, as differences from r²SCAN+rVV10's. One-shot HSE06 is HSE06's energy and levels on r²SCAN+rVV10's orbitals, without self-consistency. There is no vibrational energy, substrate or electrode. The cell has 24 cation sites, 4 in each layer, so the dopants aren't dilute. At each depth the learned potential PET-MAD, with an electrostatic term of ours, searched their sites and surroundings, from the undoped film's r²SCAN+rVV10 structure. The dopants stay in the named layers of cations, or for an anion beside them, and anything that only balances their charge may lie about a layer further. The middle is only 2 layers under a face's, so it isn't the bulk. It is both central layers, which dopants may share, so the sign of the vacuum's step there can depend on which the search took. The faces' water and hydroxyls start as in the undoped film. Their protons may move, and their O may be replaced or taken, but they weren't otherwise searched again. A vacancy is the undoped film's site that ends empty, so one at an adsorbed water's or hydroxyl's place means that this has filled the vacancy in the lattice. r²SCAN+rVV10 relaxed the lowest few, with every atom free and steps from PET-MAD, and the other functionals' values are single points on the lowest that keeps the phase, or failing that the lowest. For the solution energy the undoped film takes up 2 cations of bixbyite Y2O3 and gives off 2 cations of monoclinic ZrO2. By our own mark, a doped film keeps its phase if the bonds of the half of its cations that lie furthest from the dopants are, as vectors, within 0.16 Å of the undoped film's on average.", "known_errors": ["r²SCAN+rVV10's segregation energies, against 4 estimated from annealed surfaces (Y in ZrO2 and Al2O3, Ca in MgO and Mg in Al2O3): 143% off on average (our mark is 50%), and 3 are too large in size; 4 of 4 have the right sign. This missed our marks. Their trends across dopants, and the solution energies, are unchecked.", "The crystals' ionisation energies in HSE06, one-shot or self-consistent, against 9 from photoemission on oxides and GaN: 7% off on average (our mark is 10%), and 3 are too large in size; the changes between them are 71% off (mark 50%), and 24 of 27 go the right way. This missed our marks.", "A search with twice the effort, from another seed, found a lower form, by over 0.05 eV a cell, in 3 of 35 of the dopants' depths that keep their phase. The largest gain was 1.05 eV a cell, or 70% of their mean solution energy.", "With hydrogen on the faces, the levels depend on which of several nearly tied arrangements is lowest. In 33 of our first 94 watered films with several forms, those within 0.1 eV of each other differed by over 0.5 eV in the vacuum's step, and by up to 1.9 eV, or 30% of an ionisation energy.", "In PBEsol, Quantum ESPRESSO's energies for each area differ from VASP's by 1.1% on average, in 82 of our bare films.", "On average over the 319 of our bare ZrO2 films that had both, one-shot HSE06 differs from self-consistent HSE06 by 0.2% in the energy for each area, +0.05 eV (+0.6%) in the ionisation energy and +0.12 eV (+2.4%) in the gap.", "A dopant's own empty level may be further off. One-shot gaps are wider than self-consistent ones by 10% in TiO2, 32% in CeO2, and within 5% of them in our other compounds that had both.", "A doped film often has several nearly tied forms, and which is lowest can change the vacuum's step by 1 eV, or as much as its whole size."], "doubts": ["Some of these results are doubtful; see the notes after them."], "thickness_at_the_crystal's_density_nm": 1.78, "the_polarisation's_positive_face": "bottom", "segregation_energy_eV_per_Y": {"about": "The film's energy with the dopants there, over that with them in its middle.", "in the top layer": {"r²SCAN+rVV10": -0.662, "r²SCAN": -0.627, "PBEsol": -0.598, "LDA": -0.602, "one-shot HSE06": -0.636, "methods_agree_on_the_sign": "yes"}, "in the bottom layer": {"r²SCAN+rVV10": -1.032, "r²SCAN": -1.009, "PBEsol": -0.948, "LDA": -0.952, "one-shot HSE06": -1.069, "methods_agree_on_the_sign": "yes"}}, "about_the_edges": "Against the vacuum beside each face. The film's own edges are its last filled and first empty levels, wherever in the film they lie.", "the_undoped_film's_own_edges_eV": {"r²SCAN+rVV10": {"top": {"ionisation_energy": 6.09, "electron_affinity": 2.02}, "bottom": {"ionisation_energy": 6.53, "electron_affinity": 2.46}, "gap": 4.08}, "one-shot HSE06": {"top": {"ionisation_energy": 6.86, "electron_affinity": 1.54}, "bottom": {"ionisation_energy": 7.3, "electron_affinity": 1.99}, "gap": 5.31}}, "about_the_sites": "Coordinations are Hoppe's effective ones, with their weighted bond lengths, and charges are Bader's. A vacancy's place is the undoped film's O site that is left over when the others are paired with the doped film's anions. Those often move so that two or more sites share the vacancy, and another of them, a few Å away, could then as well have been given.", "with_the_dopants": {"in the top layer": {"search": "PET-MAD relaxed 1199 starts, of which 0 left the phase, and r²SCAN+rVV10 relaxed 3. Of PET-MAD's starts, 5 came from the forms that like dopants or hosts take. The others ended +0.01 and +0.06 eV from this one.", "r²SCAN+rVV10_change_in_the_bonds_far_from_them_A": 0.0, "that_change_in_each_layer_from_the_top_A": [0.63, 0.11, 0.02, 0.01, 0.0, 0.0], "solution_energy_eV_per_Y": {"r²SCAN+rVV10": -0.424, "r²SCAN": -0.395, "PBEsol": -0.407, "LDA": -0.473, "one-shot HSE06": -0.421, "methods_agree_on_the_sign": "yes"}, "change_from_the_undoped_film_in_the_top's_vacuum_over_the_bottom's_eV": {"r²SCAN+rVV10": -0.72, "r²SCAN": -0.71, "PBEsol": -0.67, "LDA": -0.67}, "the_film's_own_edges_eV": {"r²SCAN+rVV10": {"top": {"ionisation_energy": 5.37, "electron_affinity": 1.35}, "bottom": {"ionisation_energy": 6.53, "electron_affinity": 2.5}, "gap": 4.02}, "one-shot HSE06": {"top": {"ionisation_energy": 6.13, "electron_affinity": 0.91}, "bottom": {"ionisation_energy": 7.29, "electron_affinity": 2.06}, "gap": 5.22}}, "r²SCAN+rVV10_sites": [{"what": "Y", "depth_under_the_top_layer_A": 0.06, "coordination": 5.8, "bond_A": 2.285, "bader_charge_e": 2.25}, {"what": "Y", "depth_under_the_top_layer_A": -0.1, "distances_to_those_before_A": [3.59], "coordination": 6.0, "bond_A": 2.278, "bader_charge_e": 2.24}, {"what": "O vacancy", "depth_under_the_top_layer_A": -0.22, "distances_to_those_before_A": [3.82, 2.05]}]}, "in the middle": {"search": "PET-MAD relaxed 927 starts, of which 182 left the phase, and r²SCAN+rVV10 relaxed 3. Of PET-MAD's starts, 6 came from the forms that like dopants or hosts take. The others ended +0.06 and +0.14 eV from this one.", "r²SCAN+rVV10_change_in_the_bonds_far_from_them_A": 0.15, "that_change_in_each_layer_from_the_top_A": [0.11, 0.24, 0.49, 0.62, 0.14, 0.03], "solution_energy_eV_per_Y": {"r²SCAN+rVV10": 0.237, "r²SCAN": 0.232, "PBEsol": 0.19, "LDA": 0.129, "one-shot HSE06": 0.215, "methods_agree_on_the_sign": "yes"}, "change_from_the_undoped_film_in_the_top's_vacuum_over_the_bottom's_eV": {"r²SCAN+rVV10": -0.6, "r²SCAN": -0.59, "PBEsol": -0.56, "LDA": -0.57}, "the_film's_own_edges_eV": {"r²SCAN+rVV10": {"top": {"ionisation_energy": 5.5, "electron_affinity": 1.81}, "bottom": {"ionisation_energy": 6.54, "electron_affinity": 2.85}, "gap": 3.69}, "one-shot HSE06": {"top": {"ionisation_energy": 6.26, "electron_affinity": 1.34}, "bottom": {"ionisation_energy": 7.3, "electron_affinity": 2.38}, "gap": 4.92}}, "r²SCAN+rVV10_sites": [{"what": "Y", "depth_under_the_top_layer_A": 8.98, "coordination": 7.5, "bond_A": 2.332, "bader_charge_e": 2.26}, {"what": "Y", "depth_under_the_top_layer_A": 5.98, "distances_to_those_before_A": [3.66], "coordination": 7.8, "bond_A": 2.337, "bader_charge_e": 2.26}, {"what": "O vacancy", "depth_under_the_top_layer_A": 8.72, "distances_to_those_before_A": [4.18, 3.46]}]}, "in the bottom layer": {"search": "PET-MAD relaxed 1197 starts, of which 0 left the phase, and r²SCAN+rVV10 relaxed 3. Of PET-MAD's starts, 3 came from the forms that like dopants or hosts take. The others ended +0.04 and +0.06 eV from this one.", "r²SCAN+rVV10_change_in_the_bonds_far_from_them_A": 0.0, "that_change_in_each_layer_from_the_top_A": [0.0, 0.0, 0.01, 0.03, 0.12, 0.51], "solution_energy_eV_per_Y": {"r²SCAN+rVV10": -0.794, "r²SCAN": -0.776, "PBEsol": -0.758, "LDA": -0.823, "one-shot HSE06": -0.854, "methods_agree_on_the_sign": "yes"}, "change_from_the_undoped_film_in_the_top's_vacuum_over_the_bottom's_eV": {"r²SCAN+rVV10": 0.8, "r²SCAN": 0.81, "PBEsol": 0.79, "LDA": 0.8}, "the_film's_own_edges_eV": {"r²SCAN+rVV10": {"top": {"ionisation_energy": 6.31, "electron_affinity": 2.02}, "bottom": {"ionisation_energy": 5.95, "electron_affinity": 1.66}, "gap": 4.29}, "one-shot HSE06": {"top": {"ionisation_energy": 7.05, "electron_affinity": 1.55}, "bottom": {"ionisation_energy": 6.69, "electron_affinity": 1.19}, "gap": 5.51}}, "r²SCAN+rVV10_sites": [{"what": "Y", "depth_under_the_top_layer_A": 14.88, "coordination": 6.2, "bond_A": 2.302, "bader_charge_e": 2.26}, {"what": "Y", "depth_under_the_top_layer_A": 14.92, "distances_to_those_before_A": [3.52], "coordination": 5.9, "bond_A": 2.302, "bader_charge_e": 2.26}, {"what": "O vacancy", "depth_under_the_top_layer_A": 16.2, "distances_to_those_before_A": [3.62, 3.48]}]}}, "r²SCAN+rVV10_structure_with_the_dopants_in_the_bottom_layer": {"cell_A": [[7.175, 0.0, 0.0], [3.572, 6.378, 0.0], [0.0, 0.0, 33.2]], "fractional_positions": {"H": "0.6462 0.6128 0.7895; 0.1590 0.9521 0.2105", "O": "0.5995 0.5668 0.7664; 0.0901 0.2713 0.7548; 0.6602 0.1693 0.7477; 0.1442 0.6442 0.7470; 0.4964 0.9449 0.7341; 0.0213 0.9928 0.7098; 0.4838 0.4944 0.6998; 0.8623 0.5772 0.6987; 0.2852 0.2596 0.6750; 0.7517 0.9543 0.6651; 0.3386 0.8536 0.6617; 0.8258 0.3010 0.6586; 0.1549 0.6455 0.6426; 0.6815 0.6691 0.6207; 0.1462 0.1724 0.6112; 0.5312 0.2578 0.6089; 0.9386 0.9437 0.5848; 0.4042 0.6476 0.5768; 0.9991 0.5365 0.5728; 0.4865 0.9859 0.5690; 0.8141 0.3290 0.5532; 0.3432 0.3519 0.5316; 0.8047 0.8523 0.5211; 0.1868 0.9458 0.5195; 0.5950 0.6255 0.4958; 0.0640 0.3321 0.4875; 0.6610 0.2177 0.4834; 0.1465 0.6702 0.4797; 0.4755 0.0122 0.4634; 0.0028 0.0363 0.4418; 0.4645 0.5359 0.4318; 0.8463 0.6276 0.4306; 0.2612 0.3114 0.4069; 0.7297 0.0073 0.3965; 0.3216 0.9000 0.3937; 0.8049 0.3522 0.3905; 0.1333 0.6985 0.3732; 0.6626 0.7132 0.3517; 0.1270 0.2189 0.3449; 0.5090 0.3083 0.3409; 0.9494 0.0094 0.3120; 0.9860 0.5730 0.3085; 0.3927 0.6824 0.3057; 0.4685 0.0259 0.3008; 0.7766 0.4144 0.2636; 0.2893 0.4169 0.2540; 0.8061 0.8551 0.2520; 0.1855 0.9399 0.2390", "Zr": "0.3311 0.3079 0.7323; 0.3373 0.7814 0.7255; 0.8255 0.3237 0.7251; 0.8246 0.8537 0.7237; 0.0159 0.9852 0.6413; 0.0000 0.4751 0.6401; 0.4962 0.5212 0.6365; 0.4828 0.0133 0.6328; 0.6756 0.6646 0.5524; 0.6650 0.1533 0.5493; 0.1533 0.2086 0.5471; 0.1435 0.6964 0.5439; 0.3363 0.3492 0.4637; 0.3241 0.8383 0.4598; 0.8152 0.8921 0.4573; 0.8027 0.3791 0.4546; 0.9880 0.5165 0.3724; 0.9969 0.0319 0.3722; 0.4710 0.5721 0.3678; 0.4626 0.0628 0.3646; 0.6730 0.7086 0.2869; 0.1240 0.7204 0.2750", "Y": "0.1265 0.2348 0.2786; 0.6300 0.2091 0.2773"}}, "notes_on_the_results": {"doubts": ["With the host's own atoms put back, the film with the dopants in the top layer relaxes in PET-MAD to 0.32 eV over the undoped film, so its values probably include a lasting rearrangement of the host or its protons.", "With the host's own atoms put back, the film with the dopants in the bottom layer relaxes in PET-MAD to 0.41 eV over the undoped film, so its values probably include a lasting rearrangement of the host or its protons."]}, "run_times": ["a crystal's r²SCAN+rVV10 relaxation in VASP, with steps from PET-MAD, 2 runs (12 atoms): 274 to 1,361 s each on 16 vCPUs (AMD EPYC).", "a search of the faces with the learned potential PET-MAD, 4 runs (72 to 75 atoms): 209 to 513 s each on 16 vCPUs (AMD EPYC, Intel Xeon).", "a film's r²SCAN+rVV10 relaxation in VASP, with steps from PET-MAD, 12 runs (74 to 75 atoms): 891 to 2,025 s each on 16 vCPUs (AMD EPYC, Intel Xeon).", "a search of the dopants' sites with the learned potential PET-MAD, 16 runs (74 atoms): 313 to 634 s each on 32 vCPUs (AMD EPYC, Intel Xeon).", "a search of the dopants' sites with the learned potential PET-MAD, 4 runs (74 atoms): 67 to 137 s each on 8 vCPUs (AMD EPYC).", "a film's single points in VASP, in r²SCAN+rVV10, r²SCAN, PBEsol and the LDA, with Bader's charges by critic2, 4 runs (74 to 75 atoms): 1,502 to 2,113 s each on 16 vCPUs (AMD EPYC).", "a film's one-shot HSE06 single point in VASP, after one in r²SCAN+rVV10, 4 runs (74 to 75 atoms): 1,420 to 1,802 s each on 32 vCPUs (AMD EPYC).", "a crystal's single points in VASP, in r²SCAN+rVV10, r²SCAN, PBEsol and the LDA, with Bader's charges by critic2 (12 atoms): 209 s on 8 vCPUs (Intel Xeon).", "a crystal's one-shot HSE06 single point in VASP, after one in r²SCAN+rVV10, 2 runs (12 atoms): 197 to 297 s each on 8 vCPUs (AMD EPYC).", "a crystal's r²SCAN+rVV10 relaxation in VASP, with steps from PET-MAD (40 atoms): 1,171 s on 32 vCPUs (AMD EPYC).", "a crystal's single points in VASP, in r²SCAN+rVV10, r²SCAN, PBEsol and the LDA, with Bader's charges by critic2 (40 atoms): 1,337 s on 32 vCPUs (AMD EPYC).", "a crystal's one-shot HSE06 single point in VASP, after one in r²SCAN+rVV10 (40 atoms): 751 s on 16 vCPUs (AMD EPYC).", "a crystal's single points in VASP, in r²SCAN+rVV10, r²SCAN, PBEsol and the LDA, with Bader's charges by critic2 (12 atoms): 179 s on 16 vCPUs (AMD EPYC)."]}